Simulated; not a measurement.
{"formula": "Ni8Ir2Zn", "space_group": "C2/m", "property": "band gap", "method": {"name": "HSE06, without phonons or spin–orbit coupling", "program": "dft", "known_error": "In our tests HSE06 closed several narrow gaps, of up to 0.3 eV, and an optical one of 0.75 eV. A zero can also be false where the real crystal has a lower symmetry."}, "notes": ["The remaining notes are on the crystal's structure and ground state.", "r²SCAN can give a metal moments that are too large, or that the real one lacks, and can choose the wrong order."], "structure": {"cell": {"a": 12.881, "b": 3.594, "c": 5.677, "beta": 105.68}, "sites": [["Ni", "4i", 0.0875, 0, 0.4549], ["Ni", "4i", 0.1809, 0, 0.9137], ["Ni", "4i", 0.3663, 0, 0.8205], ["Ni", "4i", 0.4543, 0, 0.2759], ["Ir", "4i", 0.2743, 0, 0.3579], ["Zn", "2a", 0, 0, 0]], "relaxed_in": "r²SCAN", "starting_structure": "a calculated one from the Alexandria database"}, "values": {"band_gap_eV": 0.0}, "ground_state": {"method": "r²SCAN", "program": "dft", "energy_above_hull_meV_per_atom": 19, "band_gap_eV": 0.0, "band_gap_with_spin_orbit_eV": 0.0, "magnetic_order": "ferromagnetic"}, "notes_on_the_results": {"notes": ["Neither spin has a gap at the Fermi level in HSE06."]}, "run_times": {"this_property": ["HSE06 single point with band energies (11 atoms, 135 k-points, bands at 15 k-points, spin-polarised): 3.3 min on 16 vCPUs (Intel Xeon).", "HSE06 single point (11 atoms, 135 k-points, spin-polarised): 2.1 min on 16 vCPUs (AMD EPYC).", "Together these used 86 vCPU-minutes."]}}